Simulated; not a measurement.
{"formula": "Co(VO)2(PO4)2", "space_group": "P2_1/c", "property": "relaxed structure and formation energy", "method": {"name": "r²SCAN+U (U = 2.3 eV on Co and 1 eV on V)", "program": "dft", "known_error": "On oxides and halides with a U in our tests, it missed measured formation enthalpies by 0.03 eV per atom and volumes by 1% on average. Its competing phases and elements may have used any of our builds. Put on one zero, their energies agreed within 0.13 meV per atom in nine of ten, but about one magnetic run in fifty ended in another state."}, "notes": ["A learned potential took the relaxation's first steps, and DFT finished it. No distortion of lower symmetry was looked for, except any that an order of spins or orbitals brings, so the crystal may be unstable against one.", "The hull is built from a list of measured and predicted phases of these elements, in the same method. Most of those were relaxed by a learned potential and then loosely by DFT, which in a few left the potential's cell as it was.", "The energies of the metals with a U, and of O₂, F₂ and Cl₂, each have a shift that is fitted to measured formation enthalpies.", "A label such as O1 counts that element's sites, in the structure's order.", "The formation energy is relative to Co's fitted energy, V's fitted energy, black P (measured enthalpies usually start from red P or else from white P, which lies higher) and O₂'s fitted energy.", "Our list of phases has no other structure of this formula, so none was compared.", "Its gap is called direct or indirect in the zone of the magnetic cell, which is twice as large as the crystal's primitive cell and folds its bands.", "In our tests on oxides, the gap in r²SCAN with a U missed measured ones by 0.5 eV on average, and was about as often too wide as too narrow.", "r²SCAN+U can choose the wrong magnetic order, or give one to a crystal that really has none."], "caution": "Some of these results are doubtful; see the notes after them.", "structure": {"cell": {"a": 6.341, "b": 7.333, "c": 7.349, "beta": 89.9}, "sites": [["Co", "2a", 0, 0, 0], ["V", "4e", 0.2592, 0.2203, 0.3304], ["P", "4e", 0.2512, 0.6218, 0.1253], ["O", "4e", 0.0572, 0.7502, 0.6199], ["O", "4e", 0.2245, 0.0055, 0.7923], ["O", "4e", 0.2334, 0.1628, 0.1135], ["O", "4e", 0.2617, 0.5089, 0.9519], ["O", "4e", 0.4434, 0.7451, 0.1448]], "relaxed_in": "r²SCAN+U (U = 2.3 eV on Co and 1 eV on V)", "before_relaxation": {"source": "a calculated one from the Materials Project", "space_group": "P2_1/c", "cell": {"a": 6.436, "b": 7.415, "c": 7.446, "beta": 90.2}, "sites": [["Co", "2a", 0, 0, 0], ["V", "4e", 0.2571, 0.2206, 0.3333], ["P", "4e", 0.2514, 0.6211, 0.1272], ["O", "4e", 0.0603, 0.749, 0.6218], ["O", "4e", 0.2234, 0.0063, 0.7924], ["O", "4e", 0.2297, 0.1624, 0.1111], ["O", "4e", 0.2599, 0.5091, 0.9544], ["O", "4e", 0.444, 0.742, 0.1472]]}}, "values": {"formation_energy_eV_per_atom": -2.382, "energy_above_hull_meV_per_atom": 0, "band_gap_eV": 1.77, "gap_is_direct": false, "least_direct_gap_eV": 1.79, "density_g_per_cm3": 3.72, "volume_Å3_per_atom": 11.39, "magnetic_order": "antiferromagnetic", "kind_of_order_is_decided_in_this_method": true, "net_moment_μB_per_formula_unit": 0.0, "dimensions_of_bonding": 3, "is_polar": false, "nearest_neighbours_Å": {"P–O": 1.52, "V–O": 1.66, "Co–O": 2.07}, "neighbours": {"Co": "6 O (2 at 2.07, 2 at 2.08 and 2 at 2.09 Å) [CoO₆ octahedron, angles 78 to 102°]", "V": "6 O (1 at 1.66 and 5 at 1.90 to 2.26 Å) [VO₆ octahedron, uneven bonds, angles 74 to 103°]", "P": "4 O (2 at 1.52 and 2 at 1.55 Å)", "O1 and O2": "1 P at 1.55 Å, 1 V at 2.04 to 2.05 Å and 1 Co at 2.07 to 2.09 Å", "O3": "2 V at 1.66 and 2.26 Å and 1 Co at 2.08 Å", "O4 and O5": "1 P at 1.52 Å and 1 V at 1.90 Å (P–O–V 138 to 151°)"}, "shortest_distances_of_other_pairs_Å": {"Co–V": 2.91, "V–V": 3.7}, "lowest_mixture_of_other_formulas": [{"formula": "V4O5(PO4)2", "space_group": "P1", "share_of_atoms": 0.422, "formation_energy_eV_per_atom": -2.478, "structure_is_from": "the Materials Project"}, {"formula": "Co3(PO4)2", "space_group": "P2_1/c", "share_of_atoms": 0.289, "formation_energy_eV_per_atom": -2.041, "structure_is_from": "the Materials Project"}, {"formula": "VO(PO4)", "space_group": "P4/n", "share_of_atoms": 0.156, "formation_energy_eV_per_atom": -2.397, "structure_is_from": "the Materials Project"}, {"formula": "VPO4", "space_group": "Cmcm", "share_of_atoms": 0.133, "formation_energy_eV_per_atom": -2.574, "structure_is_from": "the Materials Project"}], "energy_above_that_mixture_meV_per_atom": -30}, "notes_on_the_results": {"notes": ["Through its 6 O, Co shares faces with 2 V, and corners with 2 V and 4 P. Through its 6 O, V shares a face with 1 Co, and corners with 1 Co, 2 V (V–O–V 142°) and 4 P. Through its 4 O, P shares corners with 2 Co and 4 V.", "The relaxed crystal is itself among the listed phases, one from the Materials Project, and the Materials Project or the COD lists a sample in its space group.", "Occupations of the d shells' natural orbitals, out of 1 for each spin, with U = 2.3 eV on Co and 1 eV on V: Co, majority 1.00 × 2, 0.99 × 2, 0.98 and minority 0.99, 0.98, 0.11 × 2, 0.03; V, majority 0.99, 0.35, 0.28, 0.27, 0.23 and minority 0.30, 0.24, 0.22, 0.18, 0.09.", "The electrons with a U may settle in several states, and this is the lowest that a search found in this cell."]}, "run_times": {"relaxation_and_ground_state": ["The learned potential PET-OMat, first guess at the structure, which DFT may not use (30 atoms): 11 s on 4 vCPUs (AMD EPYC).", "r²SCAN+U single point, 31 runs (spin-polarised): from 10 s (30 atoms, 36 k-points, light settings) to 79 s (60 atoms, 64 k-points) on 16 vCPUs (AMD EPYC), summing to 12 min.", "r²SCAN+U single point (30 atoms, 36 k-points, light settings): 12 s on 4 vCPUs (AMD EPYC).", "r²SCAN+U search for the lowest filling of the orbitals, 2 runs (spin-polarised, light settings): 95 s (60 atoms, 4 k-points) and 5.3 min (30 atoms, 8 k-points) on 4 vCPUs (AMD EPYC).", "r²SCAN+U relaxation (30 atoms, 36 k-points, spin-polarised, 7 steps): 26 s on 16 vCPUs (AMD EPYC).", "r²SCAN+U single point, 2 runs (60 atoms, spin-polarised, light settings): 28 s (16 k-points) and 30 s (18 k-points) on 16 vCPUs (AMD EPYC).", "r²SCAN+U single point with band energies, 3 runs (60 atoms, 64 k-points, spin-polarised): from 97 s (bands at 30 k-points) to 1.7 min (bands at 46 k-points) on 16 vCPUs (AMD EPYC), summing to 5.0 min.", "Together these used 5.5 vCPU-hours."]}}